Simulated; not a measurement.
{"formula": "PdP2", "space_group": "C2/c", "property": "surface energy and band edges", "of": {"face": "(1 1 0)", "termination": "half a plane of Pd, with P at 0.79 Å beneath it as cut"}, "method": {"name": "r²SCAN on a slab, with HSE06 for the band edges that are marked so", "program": "dft", "known_error": "In our tests on ten faces, ionisation energies were on average 0.4 eV off in HSE06 and 0.8 in r²SCAN, and up to 1.1 and 1.7 too low (MgO), and seven faces' affinities 0.3 and 0.4 eV off on average, and up to 0.9 and 1.2; the surface energy is untested."}, "notes": ["The band edges are the crystal's own, and leave out the face's states in the gap.", "The cut leaves half of one plane on each side, and a face that ends in a whole plane can have very different values.", "The cut breaks 8.2 Pd–P (2.35 Å) and 4.1 P–P (2.23 Å) bonds per nm², for the two new faces together.", "The slab is bare and stoichiometric. A learned potential (PET-OMat) chose its cut and starting positions, from which r²SCAN relaxed it, with its middle held. A reconstruction may have been missed."], "structure": {"cell": {"a": 6.894, "b": 5.864, "c": 5.887, "beta": 121.67}, "sites": [["Pd", "4c", 0.25, 0.25, 0], ["P", "8f", 0.1862, 0.1241, 0.334]], "relaxed_in": "r²SCAN", "starting_structure": "a calculated one from the Materials Project", "slab": {"atoms": 72, "thickness_A": 24.9, "surface_cell": {"a": 5.89, "b": 8.6, "gamma": 105.3}}}, "values": {"surface_energy_J_per_m2": 1.38, "ionisation_energy_eV": 4.91, "electron_affinity_eV": 4.34, "ionisation_energy_hse06_eV": 5.19, "electron_affinity_hse06_eV": 4.19, "gap_at_face_eV": 0.38, "empty_surface_states_below_conduction_bottom_eV": 0.18, "tensile_surface_stress_averaged_over_directions_N_per_m": 2.2, "outer_atoms_move_out_from_slab_middle_A": {"Pd": -0.31}}, "ground_state": {"method": "r²SCAN", "program": "dft", "energy_above_hull_meV_per_atom": 0, "magnetic_order": "none"}, "notes_on_the_results": {"notes": ["Another cut of this face gives 1.4 J/m², as the mean of its two sides.", "The remaining notes are on the crystal's structure and ground state.", "At its size, the gap in r²SCAN is typically 20 to 40% too narrow, by our tests, and can be under half the real one."]}, "run_times": {"this_property": ["The learned potential PET-OMat, first guess at the structure, which DFT may not use (6 atoms): 14 s on 4 vCPUs (AMD EPYC).", "The learned potential PET-OMat, screening and relaxations of candidate slabs, 3 runs (at most 128 atoms): from 40 s (1 face) to 2.1 min (13 faces) on 16 vCPUs, summing to 3.7 min.", "r²SCAN relaxation in a fixed cell, 2 runs (30 atoms, cell with vacuum): 4 s (16 k-points, 5 steps) and 4 s (49 k-points, 4 steps) on one H100 GPU.", "r²SCAN relaxation in a fixed cell, 10 runs (cell with vacuum): from 24 s (48 atoms, 12 k-points, 5 steps) to 4.3 min (72 atoms, 35 k-points, 6 steps) on 16 vCPUs, summing to 13 min.", "r²SCAN single point, 19 runs: from 8 s (12 atoms, 180 k-points) to 6.7 min (72 atoms, 70 k-points, cell with vacuum) on 16 vCPUs, summing to 24 min.", "r²SCAN single point, 4 runs: from 18 s (6 atoms, 315 k-points) to 47 s (30 atoms, 16 k-points, cell with vacuum) on 4 vCPUs, summing to 2.1 min.", "HSE06 single point with band energies (6 atoms, 150 k-points, bands at 10 k-points): 23 s on 16 vCPUs (AMD EPYC).", "r²SCAN single point with band energies, 2 runs (6 atoms, bands at 1 k-point): 6 s (150 k-points) and 7 s (175 k-points) on 4 vCPUs (Intel Xeon).", "r²SCAN single point with band energies, 3 runs (cell with vacuum): from 68 s (48 atoms, 28 k-points, bands at 22 k-points) to 1.9 min (36 atoms, 35 k-points, bands at 38 k-points) on 16 vCPUs (Intel Xeon), summing to 4.9 min.", "HSE06 single point, 5 runs (cell with vacuum): from 70 s (24 atoms, 12 k-points) to 7.1 min (48 atoms, 12 k-points) on 16 vCPUs (Intel Xeon), summing to 15 min.", "Together these used 17 vCPU-hours and 7 s of an H100.", "These runs were for 5 cuts of its faces together."]}}